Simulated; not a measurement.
{"material": "amorphous SiO₂/largely crystalline HfO₂ with an oxide layer of 75% Sn and 25% Ge", "family": "dipole layers between amorphous silica and largely crystalline hafnia", "design": {"dopant": "Sn", "codopant": "Ge", "share": 25}, "added_cations_1e14_per_cm2": {"Ge": 1.81, "Sn": 5.44}, "method": "Learned potentials made this structure. NEP89 quenched the two films, and PET-MAD relaxed them, and then, with every mass set to 25 u, melted the middle of the stack at 5000 K, held it at 3200 K for 4.5 ps, cooled it to 1400 K in 9 ps and then to 100 K, and relaxed it. r²SCAN at 500 eV (PAW, Γ point, dipole correction) then relaxed it for up to 12 steps, towards 0.12 eV/Å. Atoms tagged 0 stayed where the potentials put them, and those tagged 2 moved as one body. The undoped stacks' and crystalline oxides' values were calculated beforehand in the DFT code, with the same PAW files. A threshold shift is the vacuum step of a blank, which is the same stack with a layer of HfO₂, less this stack's.", "check_against_measurements": "This method missed its check: for six elements, differences between mean shifts were 0.32 V off, where 0.25 was allowed and predicting no change gives 0.44. That supports a large change's direction, and not its size. The other quantities are unchecked. No measured shift was compared for Ge. No measured shift was compared for Sn.", "limits": "There is no silicon channel, gate metal or fixed charge, and the layer was put at the interface by hand. The potentials have no explicit long-range electrostatics. PET-MAD's energies favour large dipoles more than r²SCAN's do, so it probably exaggerates differences between layers. The slab's free faces can set its gap. The melt's height is fixed by an assumed volume for each oxide, which the added thickness mostly repeats.", "note": "This is one small glass. Its step scatters from glass to glass by 0.6 to 1.2 V, depending on the layer, so only the mean of many is a prediction. A state's shares are as the DFT code divides it among the atoms, and another division would give other shares.", "zero_of_the_shifts": "The blank only adds HfO₂ to HfO₂, which should shift nothing, yet its vacuum step lies 0.26 ± 0.05 V from that of the stack with no layer, for an unknown cause. So the zero of these shifts is unsure by about that much, and those from the blank were mostly more negative than the measured ones.", "threshold_shift_of_all_cells_V": {"mean": 0.03, "standard_error": 0.074, "cells": 123, "mean_from_the_stack_with_no_layer": 0.295}, "r2SCAN": {"vacuum_step_hafnia_less_silica_eV": -2.574, "slab_gap_eV": 2.798, "highest_filled_state_shares": {"O": 0.97, "Si": 0.03, "Hf": 0.0, "Ge": 0.0, "Sn": 0.0}, "lowest_empty_state_shares": {"O": 0.58, "Si": 0.02, "Hf": 0.05, "Ge": 0.02, "Sn": 0.33}, "threshold_shift_V": 0.914, "largest_force_left_eV_per_angstrom": 0.114, "dopants": {"Ge": {"effective_coordination_number": 3.92, "oxygen_bond_angstrom": 1.756, "share_of_its_oxygens_on_Si": 0.5, "share_of_its_oxygens_on_Hf": 0.25}, "Sn": {"effective_coordination_number": 4.58, "oxygen_bond_angstrom": 2.006, "share_of_its_oxygens_on_Si": 0.29, "share_of_its_oxygens_on_Hf": 0.43}}, "Si_O_Si_bridges": 43, "oxygens_on_one_Si": 10, "O_O_bonds": 0}, "structure_from_the_learned_potentials": {"cell_angstrom": [10.5, 10.5, 29.0], "elements": "O O O O O O Si O O O O Si O Si O O O O O O Si Si O O O Si O O Si Si O O Si O O O Si Si O O O Si O Si O Si O O O O O Si Si Si O O Si Si O Si O Si O Si O O O Si O O O Si O Hf Hf O O Hf O Hf Hf O O Hf O O Hf O O O O O Hf Hf Hf O O O O O O Hf O Hf O O O Hf O Hf O Hf Hf Hf O O Hf O O O O O O Hf O O O O O O O O Hf O O O Hf Hf O O Hf Hf O O Ge Sn O Sn O Sn O O O O O O O O Sn O Ge Sn O O O Sn O O", "tags": "011100101001001010101011100101000010110010110100011001110010010011011101122211221122222221111111222122221222111221111121211112221121122121222111111111111111111111111111", "positions_angstrom": [[5.513, 0.102, 5.422], [0.185, 0.397, 12.022], [0.608, 2.839, 13.671], [6.158, 6.933, 10.33], [1.048, 9.253, 6.185], [4.401, 6.578, 8.31], [4.331, 3.766, 9.559], [0.268, 1.223, 5.38], [7.191, 1.984, 11.534], [9.171, 1.807, 7.367], [7.974, 6.078, 5.252], [6.006, 3.042, 11.823], [6.774, 4.021, 6.231], [9.333, 6.546, 7.994], [8.207, 10.12, 11.732], [2.059, 8.61, 8.499], [9.53, 0.668, 9.642], [5.366, 3.629, 8.312], [9.484, 6.435, 9.586], [2.837, 3.448, 8.872], [5.138, 7.648, 9.265], [8.251, 4.642, 6.031], [4.291, 5.15, 10.456], [6.363, 6.442, 15.241], [9.351, 3.923, 16.353], [6.03, 10.327, 8.436], [4.247, 4.987, 6.268], [6.321, 0.082, 9.964], [10.263, 1.562, 8.519], [2.364, 8.314, 10.058], [8.074, 7.434, 7.439], [4.642, 2.486, 6.013], [9.298, 1.867, 5.746], [9.106, 3.44, 5.309], [2.662, 0.349, 13.143], [2.879, 0.58, 5.92], [6.829, 0.399, 11.463], [1.583, 3.966, 13.013], [4.71, 0.629, 7.895], [7.489, 8.835, 5.325], [3.056, 3.728, 13.669], [4.408, 0.924, 6.305], [1.4, 7.088, 10.576], [1.799, 0.398, 11.788], [7.22, 0.104, 7.382], [5.514, 5.805, 11.346], [5.75, 8.758, 8.198], [9.016, 5.047, 7.42], [2.831, 7.26, 6.364], [2.172, 1.62, 10.784], [2.065, 9.581, 10.941], [1.318, 0.357, 6.301], [1.547, 7.996, 7.091], [1.73, 3.004, 10.072], [6.531, 4.562, 11.592], [1.586, 4.0, 11.382], [7.268, 7.373, 6.006], [4.265, 6.544, 6.688], [5.694, 10.484, 12.522], [5.257, 3.793, 6.7], [1.049, 0.831, 7.838], [4.96, 6.726, 14.41], [5.643, 7.14, 6.046], [7.098, 10.354, 5.77], [4.836, 2.719, 10.706], [3.957, 8.15, 10.244], [0.276, 7.023, 7.374], [9.621, 10.27, 10.984], [5.097, 6.36, 12.81], [0.329, 2.889, 9.272], [8.124, 0.929, 5.108], [10.279, 7.255, 10.736], [2.121, 7.336, 19.858], [0.437, 1.929, 23.461], [0.438, 7.184, 23.459], [5.69, 3.082, 23.882], [0.45, 4.808, 18.365], [5.438, 3.565, 18.157], [9.192, 8.333, 23.884], [9.189, 9.769, 22.355], [0.451, 0.958, 19.774], [9.206, 2.09, 19.958], [2.183, 8.331, 23.885], [7.437, 7.185, 23.464], [7.437, 0.679, 21.875], [3.937, 0.679, 21.872], [2.188, 4.518, 22.362], [5.688, 8.333, 23.892], [9.188, 5.891, 23.833], [5.738, 4.795, 19.991], [2.138, 2.105, 20.004], [7.361, 7.614, 18.269], [5.66, 8.748, 18.694], [2.296, 8.891, 18.501], [7.46, 0.994, 19.753], [9.072, 10.044, 20.222], [7.441, 3.406, 22.068], [3.938, 5.931, 21.877], [0.441, 5.922, 21.88], [10.058, 1.037, 15.753], [0.439, 3.396, 22.07], [3.937, 7.182, 23.464], [5.685, 0.641, 23.829], [2.187, 9.766, 22.354], [7.058, 0.814, 15.042], [0.438, 8.646, 22.061], [2.191, 5.889, 23.834], [5.689, 4.522, 22.358], [2.053, 9.034, 16.491], [3.948, 0.997, 19.753], [8.49, 4.807, 13.9], [5.687, 9.77, 22.36], [9.192, 4.52, 22.361], [7.38, 6.147, 19.714], [4.03, 7.612, 18.248], [7.377, 10.143, 18.167], [2.157, 3.557, 18.543], [5.758, 10.084, 20.239], [2.186, 3.078, 23.89], [5.781, 2.121, 19.682], [3.938, 3.404, 22.073], [4.015, 0.418, 15.411], [2.22, 4.818, 20.228], [3.926, 6.196, 19.744], [0.266, 7.531, 17.909], [9.187, 0.639, 23.828], [3.939, 8.653, 22.075], [0.437, 0.672, 21.876], [9.202, 7.274, 19.998], [9.012, 4.766, 20.119], [7.437, 5.932, 21.88], [5.505, 2.819, 13.351], [9.142, 8.763, 18.607], [9.188, 3.081, 23.887], [5.686, 5.891, 23.832], [9.545, 6.713, 15.219], [7.438, 1.935, 23.457], [0.437, 6.218, 19.741], [7.437, 8.653, 22.073], [2.186, 0.636, 23.826], [3.937, 1.931, 23.458], [9.247, 3.55, 18.459], [2.25, 10.096, 20.223], [7.418, 4.888, 17.801], [3.605, 4.12, 15.303], [0.352, 2.791, 15.617], [9.622, 6.845, 12.157], [0.245, 8.259, 15.893], [1.133, 8.51, 14.153], [8.272, 0.608, 16.472], [3.791, 5.842, 15.148], [3.848, 4.852, 18.222], [0.442, 2.337, 18.056], [3.82, 2.343, 18.207], [0.419, 9.985, 18.462], [5.06, 3.529, 16.108], [9.978, 8.8, 10.447], [4.462, 8.255, 14.524], [5.346, 1.029, 14.155], [7.76, 2.136, 17.844], [9.811, 5.912, 13.59], [2.872, 9.459, 14.622], [2.125, 3.617, 16.283], [5.68, 7.336, 20.147], [0.973, 5.38, 13.583], [7.925, 5.342, 15.764], [9.08, 9.184, 16.524], [4.016, 10.081, 18.349]]}, "structure_after_r2SCAN": {"cell_angstrom": [10.5, 10.5, 29.0], "elements": "O O O O O O Si O O O O Si O Si O O O O O O Si Si O O O Si O O Si Si O O Si O O O Si Si O O O Si O Si O Si O O O O O Si Si Si O O Si Si O Si O Si O Si O O O Si O O O Si O Hf Hf O O Hf O Hf Hf O O Hf O O Hf O O O O O Hf Hf Hf O O O O O O Hf O Hf O O O Hf O Hf O Hf Hf Hf O O Hf O O O O O O Hf O O O O O O O O Hf O O O Hf Hf O O Hf Hf O O Ge Sn O Sn O Sn O O O O O O O O Sn O Ge Sn O O O Sn O O", "tags": "011100101001001010101011100101000010110010110100011001110010010011011101122211221122222221111111222122221222111221111121211112221121122121222111111111111111111111111111", "positions_angstrom": [[5.513, 0.102, 5.422], [0.17, 0.372, 12.009], [0.648, 2.974, 13.499], [6.205, 6.94, 10.248], [1.048, 9.253, 6.185], [4.401, 6.578, 8.31], [4.329, 3.749, 9.54], [0.268, 1.223, 5.38], [7.244, 1.986, 11.517], [9.171, 1.807, 7.367], [7.974, 6.078, 5.252], [6.072, 3.076, 11.713], [6.774, 4.021, 6.231], [9.333, 6.546, 7.994], [8.198, 10.084, 11.701], [2.059, 8.61, 8.499], [9.498, 0.754, 9.67], [5.366, 3.629, 8.312], [9.498, 6.46, 9.586], [2.837, 3.448, 8.872], [5.143, 7.656, 9.24], [8.251, 4.642, 6.031], [4.317, 5.132, 10.438], [6.358, 6.671, 15.115], [9.353, 4.149, 16.072], [6.03, 10.327, 8.436], [4.247, 4.987, 6.268], [6.341, 0.097, 9.949], [10.263, 1.562, 8.519], [2.397, 8.366, 10.052], [8.074, 7.434, 7.439], [4.642, 2.486, 6.013], [9.298, 1.867, 5.746], [9.106, 3.44, 5.309], [2.637, 0.536, 13.082], [2.879, 0.58, 5.92], [6.843, 0.409, 11.438], [1.591, 4.121, 12.84], [4.71, 0.629, 7.895], [7.489, 8.835, 5.325], [3.089, 3.917, 13.446], [4.408, 0.924, 6.305], [1.423, 7.161, 10.588], [1.767, 0.475, 11.73], [7.22, 0.104, 7.382], [5.583, 5.8, 11.241], [5.75, 8.758, 8.198], [9.016, 5.047, 7.42], [2.831, 7.26, 6.364], [2.077, 1.717, 10.757], [2.149, 9.662, 10.922], [1.318, 0.357, 6.301], [1.547, 7.996, 7.091], [1.678, 3.08, 9.995], [6.625, 4.571, 11.429], [1.544, 4.156, 11.226], [7.268, 7.373, 6.006], [4.265, 6.544, 6.688], [5.661, 10.548, 12.46], [5.257, 3.793, 6.7], [1.049, 0.831, 7.838], [4.989, 6.895, 14.225], [5.643, 7.14, 6.046], [7.098, 10.354, 5.77], [4.869, 2.695, 10.662], [3.983, 8.155, 10.248], [0.276, 7.023, 7.374], [9.604, 10.29, 10.947], [5.195, 6.384, 12.695], [0.296, 2.942, 9.193], [8.124, 0.929, 5.108], [10.307, 7.356, 10.652], [2.098, 7.699, 19.562], [0.405, 2.327, 23.138], [0.406, 7.582, 23.136], [5.658, 3.48, 23.56], [0.425, 5.129, 18.061], [5.43, 3.903, 17.889], [9.159, 8.731, 23.561], [9.156, 10.167, 22.032], [0.432, 1.31, 19.456], [9.2, 2.458, 19.671], [2.15, 8.729, 23.562], [7.405, 7.583, 23.141], [7.405, 1.078, 21.552], [3.905, 1.077, 21.55], [2.156, 4.916, 22.04], [5.656, 8.731, 23.569], [9.156, 6.289, 23.51], [5.707, 5.164, 19.706], [2.106, 2.469, 19.705], [7.345, 7.923, 17.962], [5.643, 9.084, 18.367], [2.279, 9.236, 18.219], [7.454, 1.331, 19.426], [9.041, 10.408, 19.902], [7.409, 3.804, 21.745], [3.906, 6.329, 21.554], [0.409, 6.32, 21.557], [10.098, 1.238, 15.507], [0.407, 3.794, 21.747], [3.905, 7.58, 23.141], [5.653, 1.04, 23.506], [2.154, 10.164, 22.031], [7.084, 1.04, 14.775], [0.405, 9.044, 21.738], [2.158, 6.287, 23.511], [5.657, 4.92, 22.035], [1.984, 9.36, 16.228], [3.935, 1.346, 19.441], [8.458, 5.018, 13.663], [5.655, 10.168, 22.037], [9.159, 4.918, 22.039], [7.366, 6.497, 19.412], [4.004, 7.953, 17.921], [7.376, 10.446, 17.858], [2.154, 3.904, 18.248], [5.741, 10.444, 19.91], [2.154, 3.476, 23.568], [5.787, 2.472, 19.374], [3.906, 3.802, 21.75], [4.07, 0.502, 15.296], [2.194, 5.197, 19.908], [3.902, 6.556, 19.42], [0.249, 7.835, 17.636], [9.154, 1.037, 23.505], [3.906, 9.051, 21.752], [0.405, 1.07, 21.553], [9.182, 7.634, 19.713], [9.0, 5.134, 19.817], [7.404, 6.33, 21.557], [5.526, 2.98, 13.239], [9.126, 9.084, 18.31], [9.156, 3.479, 23.565], [5.654, 6.289, 23.509], [9.556, 6.884, 15.048], [7.406, 2.334, 23.134], [0.414, 6.563, 19.416], [7.405, 9.051, 21.75], [2.154, 1.035, 23.503], [3.904, 2.33, 23.136], [9.227, 3.882, 18.173], [2.218, 10.473, 19.91], [7.442, 5.164, 17.549], [3.628, 4.35, 15.06], [0.384, 2.994, 15.439], [9.626, 7.098, 12.091], [0.222, 8.494, 15.61], [1.216, 8.566, 13.924], [8.303, 0.863, 16.18], [3.777, 6.073, 14.964], [3.841, 5.191, 17.923], [0.444, 2.656, 17.728], [3.808, 2.686, 17.931], [0.386, 10.315, 18.17], [5.085, 3.773, 15.866], [10.026, 8.887, 10.294], [4.517, 8.429, 14.26], [5.312, 1.199, 14.01], [7.798, 2.41, 17.544], [9.832, 6.071, 13.432], [2.923, 9.579, 14.422], [2.15, 3.879, 16.038], [5.652, 7.702, 19.823], [0.977, 5.516, 13.448], [7.921, 5.562, 15.506], [9.064, 9.422, 16.215], [3.984, 10.419, 18.059]]}, "run_times": ["melt and quench of 2 cells with the learned potential PET-MAD, 64 runs (168 atoms): 3,478 to 8,667 s each on 4 vCPUs (AMD EPYC).", "r²SCAN relaxation, 128 runs (168 atoms): 98 to 833 s each on 16 vCPUs (AMD EPYC, Intel Xeon).", "HSE06 single point, 4 runs (168 atoms): 520 to 907 s each on 16 vCPUs (AMD EPYC, Intel Xeon)."]}